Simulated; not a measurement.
{"formula": "TiCu4Al", "space_group": "Cmmm", "property": "optical response and colour of a metal", "method": {"name": "r²SCAN", "program": "dft", "known_error": "In our tests on 21 metals, its reflectance near 633 nm missed the measured one by 4 percentage points in the median, but by 19 to 28 in copper, TiN and AuAl₂, and in an earlier test by 38 in VN."}, "notes": ["The spectrum is that of independent particles, without local fields or spin–orbit coupling. The free electrons' damping isn't calculated, but taken as 0.1 eV. The transitions between bands are smeared by 0.1 eV, and their lifetimes, which would smooth peaks and dips, are left out.", "A reflectance is a flat surface's at normal incidence, and the colour is that of its mirror reflection in daylight. They and ε are means over polarisations. The film is free-standing and has that mean ε, and the sunlight is AM1.5G. The sphere is far smaller than the wavelength, and a value for a range is a mean over photon energy. The dip is the lowest clear local minimum from 390 to 750 nm, and its place is only rough.", "r²SCAN puts the filled d bands of Cu too high, so any transitions from them begin too low, in a true metal by some tenths of an eV.", "The lowest plasmon is taken as the first energy at which ε₁ rises through zero with an ε₂ under 2, or under 5 if that zero is sharp. The strongest peak of energy loss can lie far higher. Over 8 eV ε₁ often grazes zero, so the plasmon can be many eV wide, and another zero could have counted. Its energy hasn't been tested against measurement."], "structure": {"cell": {"a": 4.314, "b": 8.172, "c": 4.307}, "sites": [["Ti", "2a", 0, 0, 0], ["Cu", "4i", 0, 0.3311, 0], ["Cu", "4j", 0, 0.1742, 0.5], ["Al", "2c", 0.5, 0, 0.5]], "relaxed_in": "r²SCAN", "starting_structure": "a calculated one from the Alexandria database"}, "values": {"unscreened_plasma_energy_of_free_electrons_eV": 3.7, "least_unscreened_plasma_energy_over_polarisations_eV": 3.09, "polarisation_of_plasmon_and_onset": "along a", "lowest_plasmon_eV": 14.68, "interband_onset_eV": null, "reflectance_percent": {"450 nm": 50, "550 nm": 51, "633 nm": 53, "650 nm": 53}, "permittivity_at_633_nm": {"ε1": 4.6, "ε2": 22}, "dip_in_reflectance": {"wavelength_nm": 440, "reflectance_percent": 49}, "interband_ε2": {"0.5 eV": 22, "0.75 eV": 22, "1 eV": 25, "1.25 eV": 25, "1.5 eV": 28, "2 eV": 21, "3 eV": 20, "5 eV": 9.1}, "colour_CIELAB": {"L*": 77, "a*": 1, "b*": 1, "C*": 1}, "sunlight_absorbed_by_an_opaque_piece_percent": 46, "daylight_through_a_10_nm_film_percent": 22, "width_of_hyperbolic_range_eV": 0.0, "absorption_of_a_small_sphere_in_water_um2_per_um3": {"400 to 700 nm": 11, "700 to 1350 nm": 4.1}, "mean_interband_ε2_from_800_to_2500_nm": 24}, "ground_state": {"method": "r²SCAN", "program": "dft", "energy_above_hull_meV_per_atom": 4, "magnetic_order": "none"}, "notes_on_the_results": {"notes": ["The free electrons' plasma energy is 3.70 eV (4.0 along a, 3.1 along b and 3.9 along c). The plasmon is given for light polarised along a, where the crystal conducts best. That polarisation's ε₁ first rises through zero at 0.83 eV, but with an ε₂ of 18 that is too damped to count as a plasmon. The lowest zero that is sharp, or has little loss, is the plasmon at 14.68 eV.", "Up to 8 eV, the mean ε₂ of the transitions between bands has a local peak of 28 at 1.5 eV. For light polarised along a, the ε₂ of the transitions between bands is already over 1 at 0.3 eV, the lowest energy that is looked at, so no onset is given. A clear window, in which it stays under 1 just above the plasmon, is looked for only where the plasmon lies under 5 eV.", "At 633 nm, by axis, ε is 7.6 + 25i along a, −3.0 + 23i along b and 9.1 + 17i along c. Depending on the polarisation, it reflects 54% along a, 58% along b and 46% along c, a contrast of 12 points.", "The absorption of a small sphere of it in water has no strong, clear peak between 0.5 and 5 eV, but rises to 56 μm² per μm³ by 5 eV. The sphere's plasmon needs ε₁ near −3.5 and a small ε₂.", "From 1.56 eV to 2.66 eV, ε₁ is negative for one polarisation and positive for another, and that is the widest of several such stretches. But to count as hyperbolic it has to be larger in size than ε₂ in both, and no such range is 0.05 eV wide. Within that stretch it comes nearest at 1.80 eV, where ε is 13 + 28i along a, −5.6 + 28i along b and 8.1 + 18i along c."]}, "run_times": {"this_property": ["r²SCAN single point with independent-particle optics (6 atoms, 900 k-points, 30 empty bands, k·p interpolation between the k-points): 12 min on 4 vCPUs (AMD EPYC)."]}}